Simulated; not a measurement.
{"formula": "K2Ir(IO3)6", "space_group": "R-3", "property": "band gap", "method": {"name": "HSE06, without phonons or spin–orbit coupling", "program": "The DFT code (and the DFT code for the ground state's spin–orbit coupling)", "known_error": "In our one test on a magnet of a 4d or 5d metal HSE06's gap was about 2 eV wider than the measured one, and in 44 magnetic insulators of 3d metals it missed by 0.7 eV on average."}, "notes": ["Whether the gap is direct is judged in the zone of the magnetic cell, which is twice as large as the crystal's primitive cell and folds its bands.", "Spin–orbit coupling, which is left out, may change this gap.", "An atomic sphere holds only a third to three quarters of a 4d or 5d ion's spin.", "The remaining notes are on the crystal's structure and ground state.", "The magnetic orders were compared without spin–orbit coupling, which is strong on Ir, and can change which is lowest.", "r²SCAN can choose the wrong magnetic order, or give one to a crystal that really has none."], "values": {"band_gap_eV": 1.79, "gap_type": "direct", "least_direct_gap_eV": 1.79, "band_gap_with_spin_orbit_eV": null, "sizes_of_the_largest_moments_within_atomic_spheres_μB": {"Ir": 0.52}}, "structure": {"cell": {"a": 11.248, "c": 11.377}, "sites": [["K", "6c", 0, 0, 0.3255], ["Ir", "3a", 0, 0, 0], ["I", "18f", 0.0177, 0.4093, 0.7748], ["O", "18f", 0.0556, 0.5728, 0.3608], ["O", "18f", 0.0677, 0.5404, 0.1187], ["O", "18f", 0.0912, 0.164, 0.1039]], "relaxed_in": "r²SCAN", "starting_structure": "a guess, made by putting other elements into another crystal's structure, and relaxing or resizing it with learned potentials"}, "ground_state": {"method": "r²SCAN", "program": "The DFT code, and the DFT code for spin–orbit coupling, in r²SCAN's locally collinear form", "energy_above_hull_meV_per_atom": 0, "band_gap_eV": 0.59, "band_gap_with_spin_orbit_eV": 0.62, "magnetic_order": "antiferromagnetic"}, "notes_on_the_results": {"notes": ["HSE06 with spin–orbit coupling isn't set up here for magnets. The change that the coupling makes in r²SCAN would leave a gap of 1.80 eV, but what it does to this partly filled shell there needn't hold in HSE06.", "The remaining notes are on the crystal's structure and ground state.", "The spins lie 7.5 Å or more apart and hardly couple, so they would be paramagnetic at all but the lowest temperatures.", "Spin–orbit coupling takes the ground state's largest spin moment from 0.48 to 0.18 μB.", "The two runs' gaps are 0.62 eV with the coupling and 0.61 eV without it. The gap with the coupling is given as it stands, so its difference from the ground state's own gap includes the change of PAW data.", "With spin–orbit coupling, Ir's spin density can point many ways within each atom, and r²SCAN has no unique form for that. The run with it takes the locally collinear form, which follows the spin's direction at each point. The gap and Ir's spin can depend strongly on that choice, and on the code. The projected form, which is the DFT code's default and takes only the spin along one axis, tends to give narrower gaps, and the multicollinear form wider ones. None is known to be the most accurate."]}, "run_times": {"this_property": ["HSE06 single point with band energies (54 atoms, 9 k-points, bands at 3 k-points, spin-polarised): 73 s on 32 vCPUs (Intel Xeon)."]}}